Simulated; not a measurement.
{"formula": "UO2Br2", "space_group": "Pnma", "property": "relaxed structure and formation energy", "method": {"name": "r²SCAN", "program": "dft", "known_error": "On compounds of Pa to Cm in our tests, with or without rVV10, it missed over 50 measured formation enthalpies by 0.07 to 0.08 eV per atom and 147 volumes by 2.2% on average. Its competing phases and elements may have used any of our builds. Put on one zero, their energies agreed within 0.13 meV per atom in nine of ten, but about one magnetic run in fifty ended in another state."}, "notes": ["The values with spin–orbit coupling rest on a further run, with no atom moved. All the others leave it out. With Pa to Cm we haven't tested the coupling's effect on the formation energy against measurement, and it can differ much between functionals and between programs.", "The hull is built from a list of measured and predicted phases of these elements, in the same method. Most of those were relaxed by a learned potential and then loosely by DFT, which in a few left the potential's cell as it was.", "In our tests the cohesive energies of Th to Cm missed by up to 1 eV per atom.", "A label such as O1 counts that element's sites, in the structure's order.", "The formation energy is relative to α-U, O₂ molecules and solid Br₂.", "Uranium has no stable isotope, so this crystal is radioactive.", "Where empty 5f levels set the gap, that in r²SCAN can be far narrower than a hybrid functional's, and we haven't tested it against measurement.", "With spin–orbit coupling a gap in r²SCAN is usually too narrow, so it needn't be nearer the real one than the gap without."], "values": {"formation_energy_eV_per_atom": -2.383, "energy_above_hull_meV_per_atom": 0, "cohesive_energy_eV_per_atom": 5.14, "band_gap_eV": 1.55, "gap_is_direct": true, "least_direct_gap_eV": 1.55, "density_g_per_cm3": 6.05, "volume_Å3_per_atom": 23.6, "magnetic_order": "none", "formation_energy_with_spin_orbit_eV_per_atom": -2.398, "band_gap_with_spin_orbit_eV": 1.22, "least_direct_gap_with_spin_orbit_eV": 1.22, "dimensions_of_bonding": 3, "is_polar": false, "nearest_neighbours_Å": {"U–O": 1.74, "U–Br": 2.9}, "neighbours": {"U": "3 O (1 at 1.74, 1 at 1.83 and 1 at 2.49 Å, the nearest two 178° apart) and 4 Br (2 at 2.90 and 2 at 2.93 Å) [distorted UO₃Br₄ pentagonal bipyramid]", "O1": "1 U at 1.74 Å", "O2": "2 U at 1.83 and 2.49 Å (179° apart)", "Br": "2 U at 2.90 and 2.93 Å (108° apart)"}, "lowest_mixture_of_other_formulas": [{"formula": "UO2Br", "space_group": "Cmcm", "share_of_atoms": 0.8, "formation_energy_eV_per_atom": -2.963, "structure_is_from": "the Materials Project"}, {"formula": "Br2", "share_of_atoms": 0.2}], "energy_above_that_mixture_meV_per_atom": -12}, "measured": ["Measured on UO2Br2 (phase not stated): formation enthalpy -2.399 eV/atom (298 K).", "Measured on UO2Br2 (phase not stated): formation enthalpy -276.6 kcal/mol (298 K)."], "structure": {"cell": {"a": 5.93, "b": 8.93, "c": 8.914}, "sites": [["U", "4c", 0.0708, 0.25, 0.0739], ["O", "4c", 0.2822, 0.25, 0.9382], ["O", "4c", 0.3567, 0.25, 0.2787], ["Br", "8d", 0.2082, 0.5584, 0.1182]], "relaxed_in": "r²SCAN", "before_relaxation": {"source": "a guess, made by putting other elements into another crystal's structure, and relaxing or resizing it with learned potentials", "space_group": "Pnma", "cell": {"a": 5.89, "b": 8.882, "c": 8.881}, "sites": [["U", "4c", 0.072, 0.25, 0.0746], ["O", "4c", 0.2924, 0.25, 0.94], ["O", "4c", 0.3489, 0.25, 0.2792], ["Br", "8d", 0.2061, 0.5594, 0.121]]}}, "notes_on_the_results": {"notes": ["DFT reaches this structure both by itself and after a learned potential has taken the relaxation's first steps. No distortion of lower symmetry was looked for, except any that an order of spins or orbitals brings, so the crystal may be unstable against one.", "Through its 3 O and 4 Br, U shares edges with 2 U, and corners with 2 U.", "Another structure of this formula, one built by analogy with a form of MoO₂Br₂, in space group I4/mmm, lies 42 meV per atom above the crystal.", "The relaxed crystal is itself among the listed phases, one built by analogy with a form of UO₂Cl₂.", "No moments survive from a start with parallel spins.", "The band gap is direct, at Γ."]}, "run_times": {"relaxation_and_ground_state": ["The learned potential PET-OMat, first guess at the structure, which DFT may not use (20 atoms): 15 s on 4 vCPUs (AMD EPYC).", "r²SCAN single point, 4 runs (20 atoms): from 15 s (16 k-points) to 46 s (90 k-points) on 4 vCPUs (Intel Xeon), summing to 1.8 min.", "r²SCAN relaxation (20 atoms, 24 k-points, 9 steps): 48 s on 16 vCPUs (AMD EPYC).", "r²SCAN relaxation (20 atoms, 16 k-points, 5 steps): 89 s on 4 vCPUs (Intel Xeon).", "r²SCAN single point with band energies (20 atoms, 24 k-points, bands at 35 k-points): 10 s on 16 vCPUs (Intel Xeon).", "r²SCAN single point with band energies (20 atoms, 24 k-points, bands at 11 k-points): 32 s on 4 vCPUs (Intel Xeon).", "r²SCAN+SOC single point with band energies, 3 runs (20 atoms, 16 k-points): from 14 s (with a search for the band edges over many further k-points) to 22 s (bands at 13 k-points) on 16 vCPUs, summing to 55 s.", "Together these used 47 vCPU-minutes."]}}